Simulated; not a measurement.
{"formula": "Co3Mn2Cr3O16", "space_group": "Cm", "property": "a calculation that gave no result", "of": {"calculation": "magnetocrystalline anisotropy", "settings": {"functional": "r2SCAN", "self-consistent": false}}, "method": {"name": "magnetocrystalline anisotropy, for the crystal as relaxed in r²SCAN+U (U = 2.3 eV on Co, 1.7 eV on Mn and 1 eV on Cr)", "program": "dft"}, "notes": ["The remaining notes are on the crystal's structure and ground state.", "In our tests on oxides, the gap in r²SCAN with a U missed measured ones by 0.5 eV on average, and was about as often too wide as too narrow.", "r²SCAN+U can choose the wrong magnetic order, or give one to a crystal that really has none."], "structure": {"cell": {"a": 9.785, "b": 5.669, "c": 8.665, "beta": 89.92}, "sites": [["Co", "2a", 0, 0, 0], ["Co", "4b", 0.0853, 0.2526, 0.5039], ["Mn", "2a", 0.5057, 0, 0.2346], ["Mn", "2a", 0.84, 0, 0.7307], ["Cr", "2a", 0.3328, 0, 0.5122], ["Cr", "4b", 0.251, 0.248, 0.0103], ["O", "2a", 0.007, 0, 0.6119], ["O", "2a", 0.1656, 0, 0.896], ["O", "2a", 0.1654, 0, 0.3962], ["O", "2a", 0.3455, 0, 0.1052], ["O", "2a", 0.508, 0, 0.6145], ["O", "2a", 0.6515, 0, 0.3757], ["O", "2a", 0.6968, 0, 0.8747], ["O", "2a", 0.8432, 0, 0.1172], ["O", "4b", 0.0893, 0.2544, 0.1108], ["O", "4b", 0.2564, 0.2511, 0.6091], ["O", "4b", 0.4119, 0.2822, 0.8714], ["O", "4b", 0.4324, 0.218, 0.3745]], "relaxed_in": "r²SCAN+U (U = 2.3 eV on Co, 1.7 eV on Mn and 1 eV on Cr)", "starting_structure": "a calculated one from the Materials Project"}, "ground_state": {"method": "r²SCAN+U", "program": "dft", "energy_above_hull_meV_per_atom": 175, "magnetic_order": "ferromagnetic"}, "notes_on_the_results": {"notes": ["The anisotropy is not settled, since the spins' response to spin–orbit coupling comes out unstable. An unstable response may be the method's fault, or the calculated collinear order may be no minimum."]}, "run_times": {"this_calculation": ["r²SCAN single point with force-theorem magnetic anisotropy, stopped by an error, 3 runs (24 atoms, 64 k-points, spin-polarised): 96 s to 2.6 min each on 16 vCPUs (AMD EPYC), summing to 5.9 min."]}}